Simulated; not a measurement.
{"material": "amorphous Mg₂Pr₂O₅ on GaN", "family": "amorphous insulators on GaN and silicon carbide", "design": {"channel": "GaN", "host": "Pr", "guest": "Mg", "share": 0.5, "nitrogen": 0}, "what": "one periodic stack of amorphous Mg₂Pr₂O₅ and GaN(0001), with two interfaces", "formula": "Ga120Mg24Pr24H18N120O69", "method": "Quenched from the melt with the learned potential PET-MAD, and partly relaxed in r²SCAN (our DFT code) with the channel's inner planes held. The barriers use this stack's line-up, HSE06 edges for the channel, and dielectric-dependent PBE0 edges for the vibrating glass. The channel is two mirrored halves, whose backs are capped with hydrogen and face each other across a gap.", "check_against_measurements": {"summary": "Barriers for holes were compared with 18 photoemission values from three groups, mostly of simple oxides on GaN. A change of insulator within one group's values was 0.63 eV off, against 1.03 eV for predicting no change, but among the metal oxides alone it was hardly better than predicting no change. Barriers for electrons failed the same check (1.6 eV off, no better than no change), and oxynitrides, the interface's own dipole and the other properties are unchecked.", "properties": {"barrier for holes": {"bar": "missed, with an error in a change of 0.63 eV, where 0.5 was allowed and predicting no change gives 1.03", "least_change_taken_as_resolved": "0.65 eV"}}, "failed": {"barrier for electrons": "an error in a change of 1.63 eV, against a bar of 0.50 and 1.60 for predicting no change"}}, "known_limit": "Against 12 measured cases on GaN and SiC, ten of this method's conduction edges were within about 0.8 eV, as often high as low. MgO's was about 3 eV too low, and that of an oxide of Al and Ti 1.5 eV too high. So a change in the barrier for electrons between insulators was no better than predicting none. Where our DFT code holds a lanthanide's 4f shell in the core, it uses pslibrary's PAW files with an added f projector. That projector was set by agreement with VASP, so a repeat in VASP isn't wholly independent.", "caveats": ["The learned potential treated Pr as La. DFT has Pr with its 4f shell in the core, so the edges leave out any 4f levels.", "By our own rule, a cell is partly crystallised if its cations' strongest Bragg peak is over half a perfect crystal's. Glassy ones have 0.15 to 0.4 of it, and some lie between.", "The hybrid's gaps of these glasses can miss those of real films by about 2 eV either way. Silica's is 9.9 eV against a measured 8.9 (Afanas'ev and Stesmans, 2000), and MgO's barriers on GaN are 2.3 eV for holes and 0.1 for electrons, against a measured 1.2 and 2.8 (Supardan and colleagues, 2019)."], "against_photoemission": "This very pair wasn't compared. In the check's MgO on GaN, the insulator's conduction edge over the channel's valence edge is 2.91 eV below one group's measured value, and the barrier for holes is 1.12 eV above one group's measured value. This design may miss by another amount.", "quench_ps": 13.8, "partly_crystallised": false, "strongest_bragg_peak_of_the_cations": 0.246, "barriers_ev": {"electrons": 1.673, "holes": 0.334}, "r2scan_gap_at_one_k_point_ev": 1.616, "largest_force_left_ev_angstrom": 0.081, "structure_from_learned_potential": {"lattice_angstrom": [[9.567, 5.524, 0.0], [-9.567, 5.524, 0.0], [0.0, 0.0, 47.492]], "sites_fractional": [["Ga", 0.9979, 0.4979, 0.5897], ["Ga", 0.1656, 0.8282, 0.5928], ["Ga", 0.0005, 0.9959, 0.5888], ["Ga", 0.166, 0.3272, 0.5903], ["Ga", 0.3311, 0.6603, 0.5926], ["Ga", 0.3299, 0.1593, 0.591], ["Ga", 0.4969, 0.49, 0.5903], ["Ga", 0.6603, 0.8265, 0.5887], ["Ga", 0.4998, 0.9995, 0.5923], ["Ga", 0.664, 0.3344, 0.5881], ["Ga", 0.8298, 0.6657, 0.5907], ["Ga", 0.8349, 0.1654, 0.5886], ["N", 0.1673, 0.6631, 0.5779], ["N", 0.332, 0.9936, 0.5781], ["N", 0.1659, 0.1627, 0.5764], ["N", 0.3324, 0.4962, 0.5777], ["N", 0.4945, 0.8302, 0.578], ["N", 0.4942, 0.3255, 0.5761], ["N", 0.6619, 0.6603, 0.5768], ["N", 0.8304, 0.9955, 0.5769], ["N", 0.6665, 0.1652, 0.5773], ["N", 0.833, 0.5014, 0.5766], ["N", 0.9993, 0.8281, 0.5772], ["N", 0.0011, 0.3318, 0.5767], ["Ga", 0.1675, 0.6669, 0.5366], ["Ga", 0.333, 0.9988, 0.5367], ["Ga", 0.1672, 0.1666, 0.5357], ["Ga", 0.3334, 0.5001, 0.5364], ["Ga", 0.4983, 0.8329, 0.5365], ["Ga", 0.4986, 0.3322, 0.5355], ["Ga", 0.6662, 0.6654, 0.5358], ["Ga", 0.8332, 0.9994, 0.5356], ["Ga", 0.666, 0.1658, 0.5359], ["Ga", 0.8338, 0.5008, 0.5357], ["Ga", 0.0004, 0.8322, 0.5361], ["Ga", 0.0007, 0.3336, 0.5357], ["N", 0.0, 0.5, 0.5226], ["N", 0.1667, 0.8333, 0.5226], ["N", 0.0, 0.0, 0.5226], ["N", 0.1667, 0.3333, 0.5226], ["N", 0.3333, 0.6667, 0.5226], ["N", 0.3333, 0.1667, 0.5226], ["N", 0.5, 0.5, 0.5226], ["N", 0.6667, 0.8333, 0.5226], ["N", 0.5, 0.0, 0.5226], ["N", 0.6667, 0.3333, 0.5226], ["N", 0.8333, 0.6667, 0.5226], ["N", 0.8333, 0.1667, 0.5226], ["Ga", 0.0, 0.5, 0.4814], ["Ga", 0.1667, 0.8333, 0.4814], ["Ga", 0.0, 0.0, 0.4814], ["Ga", 0.1667, 0.3333, 0.4814], ["Ga", 0.3333, 0.6667, 0.4814], ["Ga", 0.3333, 0.1667, 0.4814], ["Ga", 0.5, 0.5, 0.4814], ["Ga", 0.6667, 0.8333, 0.4814], ["Ga", 0.5, 0.0, 0.4814], ["Ga", 0.6667, 0.3333, 0.4814], ["Ga", 0.8333, 0.6667, 0.4814], ["Ga", 0.8333, 0.1667, 0.4814], ["N", 0.1667, 0.6667, 0.4679], ["N", 0.3333, 1.0, 0.4679], ["N", 0.1667, 0.1667, 0.4679], ["N", 0.3333, 0.5, 0.4679], ["N", 0.5, 0.8333, 0.4679], ["N", 0.5, 0.3333, 0.4679], ["N", 0.6667, 0.6667, 0.4679], ["N", 0.8333, 1.0, 0.4679], ["N", 0.6667, 0.1667, 0.4679], ["N", 0.8333, 0.5, 0.4679], ["N", 0.0, 0.8333, 0.4679], ["N", 1.0, 0.3333, 0.4679], ["Ga", 0.1667, 0.6667, 0.4267], ["Ga", 0.3333, 1.0, 0.4267], ["Ga", 0.1667, 0.1667, 0.4267], ["Ga", 0.3333, 0.5, 0.4267], ["Ga", 0.5, 0.8333, 0.4267], ["Ga", 0.5, 0.3333, 0.4267], ["Ga", 0.6667, 0.6667, 0.4267], ["Ga", 0.8333, 1.0, 0.4267], ["Ga", 0.6667, 0.1667, 0.4267], ["Ga", 0.8333, 0.5, 0.4267], ["Ga", 0.0, 0.8333, 0.4267], ["Ga", 1.0, 0.3333, 0.4267], ["N", 0.0, 0.5, 0.4133], ["N", 0.1667, 0.8333, 0.4133], ["N", 0.0, 0.0, 0.4133], ["N", 0.1667, 0.3333, 0.4133], ["N", 0.3333, 0.6667, 0.4133], ["N", 0.3333, 0.1667, 0.4133], ["N", 0.5, 0.5, 0.4133], ["N", 0.6667, 0.8333, 0.4133], ["N", 0.5, 0.0, 0.4133], ["N", 0.6667, 0.3333, 0.4133], ["N", 0.8333, 0.6667, 0.4133], ["N", 0.8333, 0.1667, 0.4133], ["Ga", 0.0, 0.5, 0.372], ["Ga", 0.1667, 0.8333, 0.372], ["Ga", 0.0, 0.0, 0.372], ["Ga", 0.1667, 0.3333, 0.372], ["Ga", 0.3333, 0.6667, 0.372], ["Ga", 0.3333, 0.1667, 0.372], ["Ga", 0.5, 0.5, 0.372], ["Ga", 0.6667, 0.8333, 0.372], ["Ga", 0.5, 0.0, 0.372], ["Ga", 0.6667, 0.3333, 0.372], ["Ga", 0.8333, 0.6667, 0.372], ["Ga", 0.8333, 0.1667, 0.372], ["N", 0.1667, 0.6667, 0.3586], ["N", 0.3333, 1.0, 0.3586], ["N", 0.1667, 0.1667, 0.3586], ["N", 0.3333, 0.5, 0.3586], ["N", 0.5, 0.8333, 0.3586], ["N", 0.5, 0.3333, 0.3586], ["N", 0.6667, 0.6667, 0.3586], ["N", 0.8333, 1.0, 0.3586], ["N", 0.6667, 0.1667, 0.3586], ["N", 0.8333, 0.5, 0.3586], ["N", 0.0, 0.8333, 0.3586], ["N", 1.0, 0.3333, 0.3586], ["H", 0.3333, 1.0, 0.3371], ["H", 0.1667, 0.1667, 0.3371], ["H", 0.3333, 0.5, 0.3371], ["H", 0.5, 0.8333, 0.3371], ["H", 0.6667, 0.6667, 0.3371], ["H", 0.6667, 0.1667, 0.3371], ["H", 0.8333, 0.5, 0.3371], ["H", 0.0, 0.8333, 0.3371], ["H", 1.0, 0.3333, 0.3371], ["Ga", 0.0037, 0.5002, 0.9966], ["Ga", 0.1675, 0.8312, 0.0082], ["Ga", 0.0052, 0.0132, 0.9993], ["Ga", 0.1732, 0.3359, 0.9972], ["Ga", 0.3405, 0.6688, 0.9986], ["Ga", 0.3298, 0.1582, 0.0008], ["Ga", 0.5022, 0.5017, 0.0029], ["Ga", 0.6773, 0.8393, 0.9962], ["Ga", 0.5041, 0.0004, 0.0076], ["Ga", 0.6596, 0.3328, 0.9996], ["Ga", 0.8327, 0.6651, 0.0072], ["Ga", 0.8343, 0.1714, 0.9977], ["N", 0.1699, 0.6652, 0.013], ["N", 0.3349, 0.9952, 0.0161], ["N", 0.1714, 0.1705, 0.0143], ["N", 0.3343, 0.5029, 0.0139], ["N", 0.5087, 0.835, 0.0129], ["N", 0.4952, 0.3292, 0.0146], ["N", 0.6717, 0.6741, 0.0146], ["N", 0.8334, 0.0045, 0.0128], ["N", 0.6679, 0.1703, 0.0136], ["N", 0.8346, 0.4982, 0.0128], ["N", 0.0015, 0.837, 0.0125], ["N", 0.0034, 0.336, 0.0121], ["Ga", 0.1669, 0.6631, 0.0551], ["Ga", 0.3343, 0.0017, 0.0573], ["Ga", 0.1674, 0.1685, 0.0546], ["Ga", 0.3319, 0.4989, 0.0545], ["Ga", 0.5013, 0.8311, 0.0549], ["Ga", 0.4994, 0.3326, 0.0551], ["Ga", 0.6655, 0.6682, 0.0557], ["Ga", 0.8324, 0.0006, 0.0538], ["Ga", 0.6696, 0.1691, 0.0553], ["Ga", 0.8339, 0.4976, 0.0549], ["Ga", 0.9996, 0.8358, 0.0561], ["Ga", 0.0011, 0.3331, 0.0533], ["N", 0.0, 0.5, 0.0682], ["N", 0.1667, 0.8333, 0.0682], ["N", 0.0, 0.0, 0.0682], ["N", 0.1667, 0.3333, 0.0682], ["N", 0.3333, 0.6667, 0.0682], ["N", 0.3333, 0.1667, 0.0682], ["N", 0.5, 0.5, 0.0682], ["N", 0.6667, 0.8333, 0.0682], ["N", 0.5, 0.0, 0.0682], ["N", 0.6667, 0.3333, 0.0682], ["N", 0.8333, 0.6667, 0.0682], ["N", 0.8333, 0.1667, 0.0682], ["Ga", 0.0, 0.5, 0.1094], ["Ga", 0.1667, 0.8333, 0.1094], ["Ga", 0.0, 0.0, 0.1094], ["Ga", 0.1667, 0.3333, 0.1094], ["Ga", 0.3333, 0.6667, 0.1094], ["Ga", 0.3333, 0.1667, 0.1094], ["Ga", 0.5, 0.5, 0.1094], ["Ga", 0.6667, 0.8333, 0.1094], ["Ga", 0.5, 0.0, 0.1094], ["Ga", 0.6667, 0.3333, 0.1094], ["Ga", 0.8333, 0.6667, 0.1094], ["Ga", 0.8333, 0.1667, 0.1094], ["N", 0.1667, 0.6667, 0.1229], ["N", 0.3333, 1.0, 0.1229], ["N", 0.1667, 0.1667, 0.1229], ["N", 0.3333, 0.5, 0.1229], ["N", 0.5, 0.8333, 0.1229], ["N", 0.5, 0.3333, 0.1229], ["N", 0.6667, 0.6667, 0.1229], ["N", 0.8333, 1.0, 0.1229], ["N", 0.6667, 0.1667, 0.1229], ["N", 0.8333, 0.5, 0.1229], ["N", 0.0, 0.8333, 0.1229], ["N", 1.0, 0.3333, 0.1229], ["Ga", 0.1667, 0.6667, 0.1641], ["Ga", 0.3333, 1.0, 0.1641], ["Ga", 0.1667, 0.1667, 0.1641], ["Ga", 0.3333, 0.5, 0.1641], ["Ga", 0.5, 0.8333, 0.1641], ["Ga", 0.5, 0.3333, 0.1641], ["Ga", 0.6667, 0.6667, 0.1641], ["Ga", 0.8333, 1.0, 0.1641], ["Ga", 0.6667, 0.1667, 0.1641], ["Ga", 0.8333, 0.5, 0.1641], ["Ga", 0.0, 0.8333, 0.1641], ["Ga", 1.0, 0.3333, 0.1641], ["N", 0.0, 0.5, 0.1775], ["N", 0.1667, 0.8333, 0.1775], ["N", 0.0, 0.0, 0.1775], ["N", 0.1667, 0.3333, 0.1775], ["N", 0.3333, 0.6667, 0.1775], ["N", 0.3333, 0.1667, 0.1775], ["N", 0.5, 0.5, 0.1775], ["N", 0.6667, 0.8333, 0.1775], ["N", 0.5, 0.0, 0.1775], ["N", 0.6667, 0.3333, 0.1775], ["N", 0.8333, 0.6667, 0.1775], ["N", 0.8333, 0.1667, 0.1775], ["Ga", 0.0, 0.5, 0.2187], ["Ga", 0.1667, 0.8333, 0.2187], ["Ga", 0.0, 0.0, 0.2187], ["Ga", 0.1667, 0.3333, 0.2187], ["Ga", 0.3333, 0.6667, 0.2187], ["Ga", 0.3333, 0.1667, 0.2187], ["Ga", 0.5, 0.5, 0.2187], ["Ga", 0.6667, 0.8333, 0.2187], ["Ga", 0.5, 0.0, 0.2187], ["Ga", 0.6667, 0.3333, 0.2187], ["Ga", 0.8333, 0.6667, 0.2187], ["Ga", 0.8333, 0.1667, 0.2187], ["N", 0.1667, 0.6667, 0.2322], ["N", 0.3333, 1.0, 0.2322], ["N", 0.1667, 0.1667, 0.2322], ["N", 0.3333, 0.5, 0.2322], ["N", 0.5, 0.8333, 0.2322], ["N", 0.5, 0.3333, 0.2322], ["N", 0.6667, 0.6667, 0.2322], ["N", 0.8333, 1.0, 0.2322], ["N", 0.6667, 0.1667, 0.2322], ["N", 0.8333, 0.5, 0.2322], ["N", 0.0, 0.8333, 0.2322], ["N", 1.0, 0.3333, 0.2322], ["H", 0.3333, 1.0, 0.2537], ["H", 0.1667, 0.1667, 0.2537], ["H", 0.3333, 0.5, 0.2537], ["H", 0.5, 0.8333, 0.2537], ["H", 0.6667, 0.6667, 0.2537], ["H", 0.6667, 0.1667, 0.2537], ["H", 0.8333, 0.5, 0.2537], ["H", 0.0, 0.8333, 0.2537], ["H", 1.0, 0.3333, 0.2537], ["Mg", 0.9918, 0.1955, 0.9426], ["Pr", 0.7797, 0.4738, 0.7141], ["O", 0.0081, 0.0393, 0.9625], ["Pr", 0.1499, 0.6412, 0.6624], ["O", 0.8437, 0.1654, 0.6288], ["O", 0.8928, 0.5006, 0.8669], ["O", 0.9806, 0.6177, 0.7397], ["O", 0.6529, 0.5678, 0.8554], ["Pr", 0.1124, 0.8377, 0.7155], ["Pr", 0.4865, 0.7859, 0.73], ["O", 0.5386, 0.3557, 0.7105], ["O", 0.0722, 0.414, 0.6814], ["O", 0.6819, 0.8667, 0.8627], ["O", 0.2483, 0.0391, 0.7412], ["O", 0.5762, 0.3692, 0.9013], ["O", 0.5359, 0.993, 0.7024], ["Mg", 0.4807, 0.4699, 0.8807], ["O", 0.994, 0.9887, 0.6276], ["O", 0.5658, 0.6143, 0.7442], ["O", 0.8953, 0.0447, 0.9112], ["Mg", 0.6928, 0.407, 0.8669], ["O", 0.7479, 0.2772, 0.7435], ["O", 0.6381, 0.3281, 0.9619], ["Pr", 0.2408, 0.9241, 0.9264], ["Pr", 0.97, 0.5821, 0.8178], ["O", 0.2925, 0.3272, 0.7865], ["O", 0.7307, 0.948, 0.7412], ["O", 0.3853, 0.9255, 0.8359], ["O", 0.9712, 0.7756, 0.7979], ["O", 0.0286, 0.3385, 0.9093], ["Mg", 0.6209, 0.7094, 0.836], ["O", 0.5057, 0.6226, 0.6782], ["Pr", 0.6598, 0.9889, 0.9032], ["O", 0.2577, 0.7166, 0.7076], ["Pr", 0.7992, 0.7824, 0.7686], ["Mg", 0.8303, 0.5004, 0.6455], ["O", 0.467, 0.0161, 0.9099], ["O", 0.2743, 0.413, 0.7309], ["O", 0.9961, 0.0452, 0.7939], ["O", 0.2975, 0.31, 0.6749], ["O", 0.7659, 0.9612, 0.6779], ["Mg", 0.0063, 0.3308, 0.6438], ["O", 0.4592, 0.5818, 0.8124], ["O", 0.3156, 0.3496, 0.8561], ["O", 0.3223, 0.103, 0.9646], ["O", 0.3153, 0.6347, 0.7663], ["Pr", 0.8457, 0.0429, 0.8314], ["O", 0.8259, 0.1915, 0.9596], ["Mg", 0.9268, 0.3421, 0.8752], ["Pr", 0.1315, 0.1535, 0.7545], ["Pr", 0.4782, 0.1293, 0.7474], ["O", 0.9368, 0.6368, 0.6779], ["O", 0.9808, 0.4794, 0.6286], ["O", 0.4984, 0.4759, 0.6293], ["Pr", 0.8065, 0.3634, 0.932], ["Pr", 0.9029, 0.755, 0.8759], ["O", 0.9514, 0.8848, 0.7344], ["O", 0.4232, 0.5403, 0.9125], ["Mg", 0.4748, 0.1659, 0.8865], ["Pr", 0.4248, 0.3181, 0.9401], ["Mg", 0.4595, 0.4817, 0.7103], ["O", 0.1833, 0.3392, 0.9589], ["O", 0.5291, 0.5172, 0.9658], ["Pr", 0.1959, 0.4109, 0.8214], ["Pr", 0.1452, 0.9697, 0.8177], ["O", 0.972, 0.8123, 0.9188], ["O", 0.6607, 0.8222, 0.6278], ["O", 0.0659, 0.964, 0.679], ["O", 0.8158, 0.6636, 0.6304], ["O", 0.008, 0.4194, 0.7875], ["O", 0.5297, 0.0203, 0.6315], ["O", 0.4879, 0.9328, 0.7661], ["O", 0.0063, 0.2634, 0.85], ["Mg", 0.2451, 0.7734, 0.8608], ["O", 0.0098, 0.5218, 0.9587], ["Mg", 0.683, 0.9999, 0.7759], ["Pr", 0.2092, 0.5479, 0.9256], ["O", 0.3321, 0.6454, 0.6323], ["Mg", 0.6958, 0.1966, 0.6409], ["Mg", 0.5182, 0.6583, 0.9453], ["O", 0.0865, 0.7915, 0.8492], ["Mg", 0.3395, 0.4729, 0.6482], ["O", 0.4354, 0.1585, 0.7927], ["Mg", 0.5313, 0.1073, 0.8216], ["Mg", 0.994, 0.8237, 0.6477], ["Mg", 0.1607, 0.3196, 0.6981], ["Mg", 0.9173, 0.9683, 0.7019], ["O", 0.1461, 0.8045, 0.6311], ["O", 0.2103, 0.6225, 0.833], ["O", 0.7403, 0.4391, 0.8012], ["Pr", 0.4818, 0.2757, 0.6613], ["O", 0.6788, 0.8512, 0.8019], ["Pr", 0.1129, 0.5124, 0.7421], ["O", 0.7432, 0.3112, 0.6764], ["Pr", 0.7784, 0.1432, 0.7078], ["Pr", 0.5059, 0.3771, 0.8144], ["Pr", 0.1175, 0.1805, 0.8846], ["Mg", 0.8299, 0.9891, 0.6396], ["Mg", 0.7994, 0.3141, 0.784], ["O", 0.7402, 0.2145, 0.8905], ["O", 0.7116, 0.1347, 0.8048], ["Mg", 0.6403, 0.6518, 0.6452], ["O", 0.0125, 0.9914, 0.8538], ["O", 0.6906, 0.8279, 0.9571], ["Pr", 0.4127, 0.775, 0.806], ["O", 0.6662, 0.3428, 0.6267], ["O", 0.3688, 0.6907, 0.961], ["O", 0.0032, 0.1636, 0.7156], ["O", 0.5425, 0.2438, 0.8488], ["O", 0.3185, 0.1467, 0.6294], ["Mg", 0.3926, 0.5066, 0.7664], ["Pr", 0.5148, 0.8487, 0.6615], ["Mg", 0.8798, 0.9014, 0.9378], ["O", 0.2854, 0.1266, 0.9024], ["O", 0.1613, 0.3157, 0.6294], ["O", 0.2217, 0.7349, 0.9008], ["Mg", 0.159, 0.1348, 0.6491]]}, "structure_after_r2scan": {"lattice_angstrom": [[9.567, 5.524, 0.0], [-9.567, 5.524, 0.0], [0.0, 0.0, 47.492]], "sites_fractional": [["Ga", 0.9983, 0.4994, 0.5897], ["Ga", 0.1651, 0.8297, 0.5927], ["Ga", 0.0009, 0.9978, 0.5889], ["Ga", 0.1657, 0.329, 0.5903], ["Ga", 0.3311, 0.6628, 0.5929], ["Ga", 0.3302, 0.1606, 0.5916], ["Ga", 0.4968, 0.4919, 0.5905], ["Ga", 0.6608, 0.8287, 0.5889], ["Ga", 0.4998, 0.0006, 0.5923], ["Ga", 0.664, 0.3356, 0.5884], ["Ga", 0.8297, 0.6673, 0.5907], ["Ga", 0.8346, 0.1675, 0.5887], ["N", 0.1674, 0.6646, 0.5778], ["N", 0.3321, 0.9953, 0.5781], ["N", 0.1667, 0.1644, 0.5765], ["N", 0.3327, 0.4984, 0.5778], ["N", 0.4948, 0.8315, 0.5779], ["N", 0.4944, 0.3273, 0.5763], ["N", 0.6618, 0.662, 0.5768], ["N", 0.8308, 0.9976, 0.5769], ["N", 0.6664, 0.1669, 0.5772], ["N", 0.8329, 0.5026, 0.5767], ["N", 0.999, 0.8298, 0.5771], ["N", 0.0008, 0.3333, 0.5765], ["Ga", 0.1676, 0.6672, 0.5368], ["Ga", 0.333, 0.9992, 0.537], ["Ga", 0.1674, 0.1668, 0.536], ["Ga", 0.3334, 0.5005, 0.5366], ["Ga", 0.4982, 0.8331, 0.5366], ["Ga", 0.4985, 0.3323, 0.5358], ["Ga", 0.6661, 0.6656, 0.536], ["Ga", 0.8332, 0.9996, 0.5358], ["Ga", 0.666, 0.1661, 0.5361], ["Ga", 0.8337, 0.501, 0.5359], ["Ga", 0.0003, 0.8324, 0.5363], ["Ga", 0.0007, 0.3337, 0.5358], ["N", 0.0, 0.5, 0.5226], ["N", 0.1667, 0.8333, 0.5226], ["N", 0.0, 0.0, 0.5226], ["N", 0.1667, 0.3333, 0.5226], ["N", 0.3333, 0.6667, 0.5226], ["N", 0.3333, 0.1667, 0.5226], ["N", 0.5, 0.5, 0.5226], ["N", 0.6667, 0.8333, 0.5226], ["N", 0.5, 0.0, 0.5226], ["N", 0.6667, 0.3333, 0.5226], ["N", 0.8333, 0.6667, 0.5226], ["N", 0.8333, 0.1667, 0.5226], ["Ga", 0.0, 0.5, 0.4814], ["Ga", 0.1667, 0.8333, 0.4814], ["Ga", 0.0, 0.0, 0.4814], ["Ga", 0.1667, 0.3333, 0.4814], ["Ga", 0.3333, 0.6667, 0.4814], ["Ga", 0.3333, 0.1667, 0.4814], ["Ga", 0.5, 0.5, 0.4814], ["Ga", 0.6667, 0.8333, 0.4814], ["Ga", 0.5, 0.0, 0.4814], ["Ga", 0.6667, 0.3333, 0.4814], ["Ga", 0.8333, 0.6667, 0.4814], ["Ga", 0.8333, 0.1667, 0.4814], ["N", 0.1667, 0.6667, 0.4679], ["N", 0.3333, 1.0, 0.4679], ["N", 0.1667, 0.1667, 0.4679], ["N", 0.3333, 0.5, 0.4679], ["N", 0.5, 0.8333, 0.4679], ["N", 0.5, 0.3333, 0.4679], ["N", 0.6667, 0.6667, 0.4679], ["N", 0.8333, 1.0, 0.4679], ["N", 0.6667, 0.1667, 0.4679], ["N", 0.8333, 0.5, 0.4679], ["N", 0.0, 0.8333, 0.4679], ["N", 1.0, 0.3333, 0.4679], ["Ga", 0.1667, 0.6667, 0.4267], ["Ga", 0.3333, 1.0, 0.4267], ["Ga", 0.1667, 0.1667, 0.4267], ["Ga", 0.3333, 0.5, 0.4267], ["Ga", 0.5, 0.8333, 0.4267], ["Ga", 0.5, 0.3333, 0.4267], ["Ga", 0.6667, 0.6667, 0.4267], ["Ga", 0.8333, 1.0, 0.4267], ["Ga", 0.6667, 0.1667, 0.4267], ["Ga", 0.8333, 0.5, 0.4267], ["Ga", 0.0, 0.8333, 0.4267], ["Ga", 1.0, 0.3333, 0.4267], ["N", 0.0, 0.5, 0.4133], ["N", 0.1667, 0.8333, 0.4133], ["N", 0.0, 0.0, 0.4133], ["N", 0.1667, 0.3333, 0.4133], ["N", 0.3333, 0.6667, 0.4133], ["N", 0.3333, 0.1667, 0.4133], ["N", 0.5, 0.5, 0.4133], ["N", 0.6667, 0.8333, 0.4133], ["N", 0.5, 0.0, 0.4133], ["N", 0.6667, 0.3333, 0.4133], ["N", 0.8333, 0.6667, 0.4133], ["N", 0.8333, 0.1667, 0.4133], ["Ga", 0.0, 0.5, 0.372], ["Ga", 0.1667, 0.8333, 0.372], ["Ga", 0.0, 0.0, 0.372], ["Ga", 0.1667, 0.3333, 0.372], ["Ga", 0.3333, 0.6667, 0.372], ["Ga", 0.3333, 0.1667, 0.372], ["Ga", 0.5, 0.5, 0.372], ["Ga", 0.6667, 0.8333, 0.372], ["Ga", 0.5, 0.0, 0.372], ["Ga", 0.6667, 0.3333, 0.372], ["Ga", 0.8333, 0.6667, 0.372], ["Ga", 0.8333, 0.1667, 0.372], ["N", 0.1667, 0.6667, 0.3586], ["N", 0.3333, 1.0, 0.3586], ["N", 0.1667, 0.1667, 0.3586], ["N", 0.3333, 0.5, 0.3586], ["N", 0.5, 0.8333, 0.3586], ["N", 0.5, 0.3333, 0.3586], ["N", 0.6667, 0.6667, 0.3586], ["N", 0.8333, 1.0, 0.3586], ["N", 0.6667, 0.1667, 0.3586], ["N", 0.8333, 0.5, 0.3586], ["N", 0.0, 0.8333, 0.3586], ["N", 1.0, 0.3333, 0.3586], ["H", 0.3333, 1.0, 0.3371], ["H", 0.1667, 0.1667, 0.3371], ["H", 0.3333, 0.5, 0.3371], ["H", 0.5, 0.8333, 0.3371], ["H", 0.6667, 0.6667, 0.3371], ["H", 0.6667, 0.1667, 0.3371], ["H", 0.8333, 0.5, 0.3371], ["H", 0.0, 0.8333, 0.3371], ["H", 1.0, 0.3333, 0.3371], ["Ga", 0.0025, 0.5003, 0.9962], ["Ga", 0.1674, 0.8323, 0.0069], ["Ga", 0.0045, 0.015, 0.9992], ["Ga", 0.1732, 0.3371, 0.9969], ["Ga", 0.3399, 0.6694, 0.9988], ["Ga", 0.3285, 0.1582, 0.0002], ["Ga", 0.5017, 0.5025, 0.0024], ["Ga", 0.6767, 0.8404, 0.996], ["Ga", 0.5035, 0.0013, 0.0063], ["Ga", 0.6584, 0.3327, 0.999], ["Ga", 0.8315, 0.6655, 0.0062], ["Ga", 0.8343, 0.173, 0.9973], ["N", 0.1687, 0.6659, 0.0129], ["N", 0.3347, 0.9959, 0.0157], ["N", 0.1715, 0.1715, 0.0142], ["N", 0.3342, 0.5034, 0.014], ["N", 0.5084, 0.8365, 0.0129], ["N", 0.4943, 0.3295, 0.0144], ["N", 0.6713, 0.675, 0.0146], ["N", 0.8327, 0.0057, 0.0129], ["N", 0.6674, 0.1707, 0.0135], ["N", 0.8335, 0.4987, 0.0126], ["N", 0.001, 0.8376, 0.0124], ["N", 0.0035, 0.3369, 0.0121], ["Ga", 0.1668, 0.6636, 0.0546], ["Ga", 0.3343, 0.0016, 0.0567], ["Ga", 0.1676, 0.1689, 0.0544], ["Ga", 0.3318, 0.4988, 0.0543], ["Ga", 0.5015, 0.8319, 0.0545], ["Ga", 0.4991, 0.3326, 0.0547], ["Ga", 0.6656, 0.6683, 0.0554], ["Ga", 0.8321, 0.0008, 0.0536], ["Ga", 0.6693, 0.1689, 0.0548], ["Ga", 0.8338, 0.4978, 0.0545], ["Ga", 0.9996, 0.8357, 0.0556], ["Ga", 0.0012, 0.3333, 0.0531], ["N", 0.0, 0.5, 0.0682], ["N", 0.1667, 0.8333, 0.0682], ["N", 0.0, 0.0, 0.0682], ["N", 0.1667, 0.3333, 0.0682], ["N", 0.3333, 0.6667, 0.0682], ["N", 0.3333, 0.1667, 0.0682], ["N", 0.5, 0.5, 0.0682], ["N", 0.6667, 0.8333, 0.0682], ["N", 0.5, 0.0, 0.0682], ["N", 0.6667, 0.3333, 0.0682], ["N", 0.8333, 0.6667, 0.0682], ["N", 0.8333, 0.1667, 0.0682], ["Ga", 0.0, 0.5, 0.1094], ["Ga", 0.1667, 0.8333, 0.1094], ["Ga", 0.0, 0.0, 0.1094], ["Ga", 0.1667, 0.3333, 0.1094], ["Ga", 0.3333, 0.6667, 0.1094], ["Ga", 0.3333, 0.1667, 0.1094], ["Ga", 0.5, 0.5, 0.1094], ["Ga", 0.6667, 0.8333, 0.1094], ["Ga", 0.5, 0.0, 0.1094], ["Ga", 0.6667, 0.3333, 0.1094], ["Ga", 0.8333, 0.6667, 0.1094], ["Ga", 0.8333, 0.1667, 0.1094], ["N", 0.1667, 0.6667, 0.1229], ["N", 0.3333, 1.0, 0.1229], ["N", 0.1667, 0.1667, 0.1229], ["N", 0.3333, 0.5, 0.1229], ["N", 0.5, 0.8333, 0.1229], ["N", 0.5, 0.3333, 0.1229], ["N", 0.6667, 0.6667, 0.1229], ["N", 0.8333, 1.0, 0.1229], ["N", 0.6667, 0.1667, 0.1229], ["N", 0.8333, 0.5, 0.1229], ["N", 0.0, 0.8333, 0.1229], ["N", 1.0, 0.3333, 0.1229], ["Ga", 0.1667, 0.6667, 0.1641], ["Ga", 0.3333, 1.0, 0.1641], ["Ga", 0.1667, 0.1667, 0.1641], ["Ga", 0.3333, 0.5, 0.1641], ["Ga", 0.5, 0.8333, 0.1641], ["Ga", 0.5, 0.3333, 0.1641], ["Ga", 0.6667, 0.6667, 0.1641], ["Ga", 0.8333, 1.0, 0.1641], ["Ga", 0.6667, 0.1667, 0.1641], ["Ga", 0.8333, 0.5, 0.1641], ["Ga", 0.0, 0.8333, 0.1641], ["Ga", 1.0, 0.3333, 0.1641], ["N", 0.0, 0.5, 0.1775], ["N", 0.1667, 0.8333, 0.1775], ["N", 0.0, 0.0, 0.1775], ["N", 0.1667, 0.3333, 0.1775], ["N", 0.3333, 0.6667, 0.1775], ["N", 0.3333, 0.1667, 0.1775], ["N", 0.5, 0.5, 0.1775], ["N", 0.6667, 0.8333, 0.1775], ["N", 0.5, 0.0, 0.1775], ["N", 0.6667, 0.3333, 0.1775], ["N", 0.8333, 0.6667, 0.1775], ["N", 0.8333, 0.1667, 0.1775], ["Ga", 0.0, 0.5, 0.2187], ["Ga", 0.1667, 0.8333, 0.2187], ["Ga", 0.0, 0.0, 0.2187], ["Ga", 0.1667, 0.3333, 0.2187], ["Ga", 0.3333, 0.6667, 0.2187], ["Ga", 0.3333, 0.1667, 0.2187], ["Ga", 0.5, 0.5, 0.2187], ["Ga", 0.6667, 0.8333, 0.2187], ["Ga", 0.5, 0.0, 0.2187], ["Ga", 0.6667, 0.3333, 0.2187], ["Ga", 0.8333, 0.6667, 0.2187], ["Ga", 0.8333, 0.1667, 0.2187], ["N", 0.1667, 0.6667, 0.2322], ["N", 0.3333, 1.0, 0.2322], ["N", 0.1667, 0.1667, 0.2322], ["N", 0.3333, 0.5, 0.2322], ["N", 0.5, 0.8333, 0.2322], ["N", 0.5, 0.3333, 0.2322], ["N", 0.6667, 0.6667, 0.2322], ["N", 0.8333, 1.0, 0.2322], ["N", 0.6667, 0.1667, 0.2322], ["N", 0.8333, 0.5, 0.2322], ["N", 0.0, 0.8333, 0.2322], ["N", 1.0, 0.3333, 0.2322], ["H", 0.3333, 1.0, 0.2537], ["H", 0.1667, 0.1667, 0.2537], ["H", 0.3333, 0.5, 0.2537], ["H", 0.5, 0.8333, 0.2537], ["H", 0.6667, 0.6667, 0.2537], ["H", 0.6667, 0.1667, 0.2537], ["H", 0.8333, 0.5, 0.2537], ["H", 0.0, 0.8333, 0.2537], ["H", 1.0, 0.3333, 0.2537], ["Mg", 0.9926, 0.2014, 0.9419], ["Pr", 0.7855, 0.4773, 0.7134], ["O", 0.0066, 0.045, 0.9627], ["Pr", 0.1503, 0.6461, 0.6625], ["O", 0.843, 0.1697, 0.6286], ["O", 0.8907, 0.5054, 0.8655], ["O", 0.984, 0.6292, 0.7389], ["O", 0.652, 0.5829, 0.8558], ["Pr", 0.1128, 0.8467, 0.7156], ["Pr", 0.4807, 0.8011, 0.7317], ["O", 0.5479, 0.3811, 0.7096], ["O", 0.0746, 0.4216, 0.6813], ["O", 0.6995, 0.8763, 0.8631], ["O", 0.2573, 0.0587, 0.7375], ["O", 0.5829, 0.3816, 0.9021], ["O", 0.5386, 0.998, 0.7014], ["Mg", 0.4802, 0.4801, 0.8808], ["O", 0.995, 0.9925, 0.6275], ["O", 0.5674, 0.638, 0.7451], ["O", 0.8974, 0.0517, 0.911], ["Mg", 0.6933, 0.4249, 0.8661], ["O", 0.7456, 0.2863, 0.7441], ["O", 0.6327, 0.3254, 0.9617], ["Pr", 0.2352, 0.9362, 0.9241], ["Pr", 0.9633, 0.5949, 0.8184], ["O", 0.2885, 0.3417, 0.7862], ["O", 0.7282, 0.9647, 0.7428], ["O", 0.3782, 0.9369, 0.8368], ["O", 0.9654, 0.7856, 0.7978], ["O", 0.0299, 0.3475, 0.9088], ["Mg", 0.6178, 0.7209, 0.8353], ["O", 0.507, 0.6319, 0.6777], ["Pr", 0.6634, 0.9978, 0.9018], ["O", 0.2627, 0.7323, 0.7058], ["Pr", 0.798, 0.8038, 0.7686], ["Mg", 0.8322, 0.504, 0.6455], ["O", 0.4668, 0.0246, 0.9098], ["O", 0.2797, 0.431, 0.7307], ["O", 0.9899, 0.0543, 0.7928], ["O", 0.2927, 0.3122, 0.6742], ["O", 0.7706, 0.9716, 0.678], ["Mg", 0.0054, 0.3343, 0.6444], ["O", 0.4536, 0.5949, 0.8123], ["O", 0.3191, 0.3657, 0.8548], ["O", 0.3183, 0.1015, 0.9641], ["O", 0.3096, 0.6493, 0.7668], ["Pr", 0.8511, 0.0596, 0.8297], ["O", 0.8268, 0.1971, 0.9595], ["Mg", 0.9269, 0.3526, 0.8743], ["Pr", 0.1344, 0.1618, 0.7543], ["Pr", 0.4797, 0.148, 0.75], ["O", 0.9388, 0.6432, 0.6772], ["O", 0.9814, 0.4823, 0.6284], ["O", 0.4979, 0.4807, 0.6296], ["Pr", 0.804, 0.3643, 0.9313], ["Pr", 0.8926, 0.7882, 0.8744], ["O", 0.956, 0.9016, 0.7348], ["O", 0.4146, 0.5402, 0.913], ["Mg", 0.4804, 0.1774, 0.8868], ["Pr", 0.427, 0.3208, 0.9396], ["Mg", 0.47, 0.5058, 0.7118], ["O", 0.1847, 0.343, 0.9588], ["O", 0.5309, 0.5218, 0.9656], ["Pr", 0.1922, 0.4282, 0.8201], ["Pr", 0.1456, 0.9787, 0.8178], ["O", 0.9721, 0.8216, 0.9182], ["O", 0.6633, 0.8267, 0.6278], ["O", 0.0648, 0.9669, 0.6786], ["O", 0.814, 0.6653, 0.6301], ["O", 0.0058, 0.4327, 0.7876], ["O", 0.5306, 0.0199, 0.631], ["O", 0.481, 0.9496, 0.7671], ["O", 0.0074, 0.2776, 0.8489], ["Mg", 0.2354, 0.7799, 0.8612], ["O", 0.0082, 0.5242, 0.9585], ["Mg", 0.6762, 0.0153, 0.777], ["Pr", 0.2071, 0.5567, 0.9261], ["O", 0.3317, 0.6517, 0.6325], ["Mg", 0.6929, 0.1969, 0.6419], ["Mg", 0.5154, 0.6603, 0.9453], ["O", 0.0771, 0.8016, 0.8504], ["Mg", 0.3373, 0.478, 0.6485], ["O", 0.4099, 0.1596, 0.7949], ["Mg", 0.524, 0.1201, 0.8226], ["Mg", 0.9922, 0.8245, 0.6481], ["Mg", 0.1659, 0.3308, 0.6986], ["Mg", 0.9242, 0.9819, 0.7017], ["O", 0.1429, 0.8063, 0.6306], ["O", 0.2039, 0.6368, 0.832], ["O", 0.7286, 0.4475, 0.8014], ["Pr", 0.4846, 0.2919, 0.6614], ["O", 0.6694, 0.8657, 0.8026], ["Pr", 0.1114, 0.5196, 0.7426], ["O", 0.7468, 0.3145, 0.6767], ["Pr", 0.7759, 0.1468, 0.7093], ["Pr", 0.492, 0.3854, 0.8157], ["Pr", 0.1233, 0.204, 0.8831], ["Mg", 0.8316, 0.9944, 0.6398], ["Mg", 0.7978, 0.3293, 0.7848], ["O", 0.7425, 0.2211, 0.8903], ["O", 0.7075, 0.1502, 0.8058], ["Mg", 0.6406, 0.6571, 0.6455], ["O", 0.0197, 0.0156, 0.8532], ["O", 0.6902, 0.8304, 0.9571], ["Pr", 0.408, 0.7884, 0.8064], ["O", 0.6664, 0.3451, 0.627], ["O", 0.3685, 0.6937, 0.9615], ["O", 0.0064, 0.1768, 0.7164], ["O", 0.5388, 0.2579, 0.8496], ["O", 0.3205, 0.1507, 0.6298], ["Mg", 0.3936, 0.5246, 0.7672], ["Pr", 0.519, 0.8543, 0.6624], ["Mg", 0.8805, 0.9087, 0.9376], ["O", 0.2888, 0.1462, 0.9021], ["O", 0.1605, 0.3216, 0.629], ["O", 0.2226, 0.7408, 0.9014], ["Mg", 0.1605, 0.1371, 0.6497]]}, "definitions": "The barrier for holes is the channel's valence edge less the insulator's, and that for electrons is the insulator's conduction edge less the channel's. By our own rule, the glass's valence edge passes over one filled level for every 20 anions, which in oxides usually puts it 0.2 to 0.7 eV under the highest, and with nitrogen can put it further. Its conduction edge passes over up to as many empty levels that are spread over fewer than ten atoms.", "run_times": ["r²SCAN and HSE06 on the channel's crystal in our DFT code (4 atoms): 11 s on 16 vCPUs (Intel Xeon).", "melt, quench and vibrations of the glass with PET-MAD, 6 runs (108 atoms): 841 to 1,004 s each on 4 vCPUs (Intel Xeon).", "r²SCAN relaxation of the glass in our DFT code, 6 runs (108 atoms): 137 to 1,464 s each on 16 vCPUs (AMD EPYC, Intel Xeon).", "levels of the glass in our DFT code, once with HSE06 and twice with dielectric-dependent PBE0, 6 runs (108 atoms): 282 to 1,010 s each on 16 vCPUs (AMD EPYC, Intel Xeon).", "melt and quench of the insulator on the channel with PET-MAD, 10 runs (285 atoms): 1,352 to 2,229 s each on 16 vCPUs (AMD EPYC).", "r²SCAN relaxation of the stack in our DFT code, 10 runs (375 atoms): 516 to 1,928 s each on 16 vCPUs (AMD EPYC, Intel Xeon)."]}